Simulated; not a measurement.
{"formula": "CaAl2SiO6", "space_group": "C2", "property": "electronic permittivity and Born charges", "method": {"name": "HSE06 perturbation theory, with the ions held, on the structure from r²SCAN", "program": "dft", "known_error": "In our tests of HSE06 on 19 crystals without moments, the electronic permittivity was typically 2% from the measured one, and at worst 35% too low."}, "notes": ["The indices and the reflectance, at normal incidence, hold well below the gap and above the vibrations, and the polarisability is by Clausius and Mossotti's relation. A single permittivity is a mean over directions, and the single index and the reflectance follow from the mean electronic permittivity. The principal indices are listed lowest first, and the birefringence is their spread.", "Tensors have x along a and y in the plane of a and b, and a Born tensor is that of the atom at its site's listed position, with a row for each direction of the field. An element's sites are numbered in the structure's order.", "The structure's stability wasn't tested in HSE06.", "The remaining notes are on the crystal's structure and ground state.", "The gap in r²SCAN is typically 20 to 30% too narrow, by our tests."], "values": {"electronic_permittivity": 2.91, "refractive_index": 1.71, "principal_refractive_indices": [1.694, 1.703, 1.725], "birefringence": 0.031, "reflectance_below_the_gap": 0.068, "electronic_polarisability_Å3_per_formula_unit": 9.79, "electronic_permittivity_tensor": [[2.88, 0, 0.04], [0, 2.9, 0], [0.04, 0, 2.96]], "born_charges_e": [{"site": "Ca1", "mean": 2.41, "tensor": [[2.27, 0, 0.04], [0, 2.42, 0], [0.01, 0, 2.54]]}, {"site": "Ca2", "mean": 2.41, "tensor": [[2.24, 0, 0.07], [0, 2.49, 0], [0.06, 0, 2.5]]}, {"site": "Al1", "mean": 3.06, "tensor": [[3.03, 0, 0.04], [0, 3.09, 0], [-0.06, 0, 3.07]]}, {"site": "Al2", "mean": 3.13, "tensor": [[3.2, 0, -0.12], [0, 3.19, 0], [-0.02, 0, 3.01]]}, {"site": "Al3", "mean": 2.71, "tensor": [[2.6, -0.2, 0.05], [0, 2.69, 0.01], [0.05, 0.02, 2.85]]}, {"site": "Si", "mean": 3.18, "tensor": [[3.2, 0.18, 0.07], [0.08, 3.09, 0.05], [0.08, -0.01, 3.26]]}, {"site": "O1", "mean": -1.93, "tensor": [[-2.02, -0.17, -0.09], [-0.07, -1.85, 0.12], [-0.06, 0.06, -1.93]]}, {"site": "O2", "mean": -1.93, "tensor": [[-2.3, 0.2, -0.21], [0.15, -1.67, -0.1], [-0.19, -0.07, -1.84]]}, {"site": "O3", "mean": -1.93, "tensor": [[-1.83, 0.37, -0.1], [0.35, -2.06, -0.04], [-0.09, -0.08, -1.89]]}, {"site": "O4", "mean": -1.89, "tensor": [[-1.75, -0.48, -0.1], [-0.49, -2.21, -0.07], [-0.13, -0.04, -1.7]]}, {"site": "O5", "mean": -1.87, "tensor": [[-1.6, -0.08, 0.11], [-0.09, -1.83, 0.35], [0.11, 0.4, -2.17]]}, {"site": "O6", "mean": -1.86, "tensor": [[-1.68, 0.17, 0.25], [0.14, -1.76, -0.31], [0.25, -0.35, -2.13]]}]}, "measured": ["Measured on CaAl2SiO6 (clinopyroxene, C2/c): refractive index 1.71 (at 589 nm, least principal value)."], "structure": {"cell": {"a": 9.604, "b": 8.633, "c": 5.281, "beta": 105.93}, "sites": [["Ca", "2a", 0, 0, 0], ["Ca", "2b", 0, 0.3775, 0.5], ["Al", "2a", 0, 0.5996, 0], ["Al", "2b", 0, 0.7789, 0.5], ["Al", "4c", 0.2146, 0.2878, 0.0368], ["Si", "4c", 0.2091, 0.0931, 0.5323], ["O", "4c", 0.0959, 0.7712, 0.8627], ["O", "4c", 0.1134, 0.6071, 0.3825], ["O", "4c", 0.1283, 0.4597, 0.928], ["O", "4c", 0.1389, 0.9244, 0.4458], ["O", "4c", 0.1431, 0.2031, 0.2756], ["O", "4c", 0.1459, 0.1636, 0.7628]], "relaxed_in": "r²SCAN", "starting_structure": "a calculated one from the Open Quantum Materials Database"}, "ground_state": {"method": "r²SCAN", "program": "dft", "energy_above_hull_meV_per_atom": 21, "magnetic_order": "none"}, "run_times": {"this_property": ["HSE06 single point (20 atoms, 12 k-points): 14 s on 16 vCPUs (Intel Xeon).", "HSE06 DFPT permittivity and Born charges with their ground state (20 atoms, 12 k-points, further k-points of its own for the field's response): 46 s on 16 vCPUs (Intel Xeon).", "Together these used 16 vCPU-minutes."]}}